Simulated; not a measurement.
{"formula": "Ce5V2O12", "space_group": "P1", "property": "magnetic ground state among collinear orders", "method": {"name": "r²SCAN+U (U = 1 eV on Ce and 1 eV on V)", "program": "dft", "known_error": "On oxides and halides with a U in our tests, it told rightly whether a magnet has a net moment or is an antiferromagnet in 158 of 184, missed measured ordered moments by 0.3 μB on average, and gave an order to 10 of 11 that really have none. Its competing phases and elements may have used any of our builds. Put on one zero, their energies agreed within 0.13 meV per atom in nine of ten, but about one magnetic run in fifty ended in another state."}, "notes": ["The moments are spins alone, and a site's is that within a sphere whose radius is about 0.4 of its atom's shortest bond.", "A label such as Ce3 counts that element's sites, in the structure's order.", "The polarisation is averaged over about 0.1 eV.", "With a U, an order of the d orbitals can distort a crystal far more than it really does."], "caution": "Some of these results are doubtful; see the notes after them.", "values": {"magnetic_order": "ferromagnetic", "kind_of_order_is_decided_in_this_method": false, "net_moment_μB_per_formula_unit": 6.0, "magnetisation_T": 0.26, "site_moments_μB": {"Ce3": 0.8, "Ce2": 0.56, "Ce4": 0.57, "Ce1": 0.57, "Ce5": 0.55, "V1": 0.93, "V2": 1.28, "O3": -0.06, "O4": -0.03, "O2": -0.03, "O6": -0.03}, "spin_polarisation_at_fermi_level_percent": 100, "whole_band_gap_of_the_insulating_spin_eV": 3.67, "list_of_orders": [{"order": "spins opposed in none of the V1–V2 pairs at 2.72 Å, none of the Ce1–Ce2 pairs at 3.69 Å, none of the Ce4–Ce5 pairs at 3.69 Å, all of the Ce1–Ce3 pairs at 3.76 Å and none of the Ce5–V2 pairs at 3.33 Å", "energy_meV_per_magnetic_atom": -5.1}, {"order": "parallel spins", "energy_meV_per_magnetic_atom": -3.6}, {"order": "spins opposed in none of the V1–V2 pairs at 2.72 Å, all of the Ce1–Ce2 pairs at 3.69 Å, none of the Ce4–Ce5 pairs at 3.69 Å, none of the Ce1–Ce3 pairs at 3.76 Å and all of the Ce5–V2 pairs at 3.33 Å", "energy_meV_per_magnetic_atom": -3.4}, {"order": "Ce opposed to V (spins opposed in none of the V1–V2 pairs at 2.72 Å, none of the Ce1–Ce2 pairs at 3.69 Å, none of the Ce4–Ce5 pairs at 3.69 Å, none of the Ce1–Ce3 pairs at 3.76 Å and all of the Ce5–V2 pairs at 3.33 Å)", "energy_meV_per_magnetic_atom": 0}, {"order": "spins opposed in all of the V1–V2 pairs at 2.72 Å, none of the Ce1–Ce2 pairs at 3.69 Å, all of the Ce4–Ce5 pairs at 3.69 Å, none of the Ce1–Ce3 pairs at 3.76 Å and none of the Ce5–V2 pairs at 3.33 Å", "energy_meV_per_magnetic_atom": 13.5}]}, "structure": {"cell": {"a": 5.883, "b": 6.952, "c": 7.516, "alpha": 105.51, "beta": 90.15, "gamma": 114.94}, "sites": [["Ce", "1a", 0, 0, 0], ["Ce", "1a", 0.0051, 0.0054, 0.4926], ["Ce", "1a", 0.3119, 0.6243, 0.1555], ["Ce", "1a", 0.6215, 0.2427, 0.8095], ["Ce", "1a", 0.6264, 0.2487, 0.3023], ["V", "1a", 0.0841, 0.6241, 0.6587], ["V", "1a", 0.5461, 0.6242, 0.6435], ["O", "1a", 0.2151, 0.9511, 0.7321], ["O", "1a", 0.219, 0.9389, 0.2291], ["O", "1a", 0.2916, 0.6225, 0.8327], ["O", "1a", 0.3144, 0.626, 0.469], ["O", "1a", 0.407, 0.3108, 0.0731], ["O", "1a", 0.4098, 0.2971, 0.5695], ["O", "1a", 0.7175, 0.9345, 0.2262], ["O", "1a", 0.7349, 0.9515, 0.7367], ["O", "1a", 0.8063, 0.6223, 0.8249], ["O", "1a", 0.8235, 0.6261, 0.4748], ["O", "1a", 0.8905, 0.2972, 0.5648], ["O", "1a", 0.9071, 0.3127, 0.0759]], "relaxed_in": "r²SCAN+U (U = 1 eV on Ce and 1 eV on V)", "starting_structure": "a calculated one from the Alexandria database"}, "ground_state": {"method": "r²SCAN+U", "program": "dft", "energy_above_hull_meV_per_atom": 19}, "notes_on_the_results": {"notes": ["By their coarse meshes of k-points, the list's energies can be several meV off.", "The crystal's relaxation began in space group C2/m with 19 atoms in the primitive cell, and didn't keep that symmetry.", "One structure of this formula that might lie lower, Ce₅V₂O₁₂ (from Alexandria, space group C2/m, with 19 atoms in its primitive cell), went uncalculated, so the energy above the hull may be too low.", "The magnetic order is undecided, since the lowest states are too close to rank with confidence. One of them has a net moment of 4.4 μB per formula unit, and the values are for another.", "This is the lowest state found from 51 collinear starts. The list's distances and energies, per Ce or V atom, are from rougher runs with fewer k-points, on the structure relaxed from parallel spins. With the two compared states relaxed and with the full k-points, the best other state lies 1.7 meV per Ce or V atom higher. The list leaves out further states, from −3.4 up.", "The electrons with a U may settle in several states, and this is the lowest that a search found in this cell. The orbitals with a U have less symmetry than the starting structure, and the atoms were free to follow. The moment on Ce is the spin alone, without the orbital moment, which opposes the spin and is usually larger.", "It is a half-metal, with its gap in the minority spin.", "The crystal comes out as a metal with its U, which suits insulators: a U favours moments, and an order of charges or orbitals that would open a gap can be missed."]}}